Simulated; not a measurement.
{"formula": "YBi2O4Br", "space_group": "P4/mmm", "property": "elastic stiffness", "method": {"name": "r²SCAN, from the stresses under strains of about 1% with the atoms relaxed, at 0 K", "program": "dft", "known_error": "In our tests of r²SCAN on semiconductors and insulators without moments, the bulk modulus was typically 6% from the measured one (167 crystals), and the shear modulus 4%, mostly too high (57)."}, "notes": ["The constants are the independent ones, in Voigt's notation, with x along a and y in the plane of a and b.", "The first three moduli are a polycrystal's, as Hill's means of Reuss's and Voigt's bounds, and they give the sound speeds and the Debye temperature. The hydrostatic bulk modulus is a single crystal's, in the limit of zero pressure. The minimum conductivity is Cahill's estimate of what vibrations alone would carry in the same solid fully disordered, at high temperature, and isn't the crystal's.", "An elastically stable crystal can still have unstable vibrations.", "The values leave out spin–orbit coupling.", "The remaining notes are on the crystal's structure and ground state.", "The gap in r²SCAN is typically 20 to 30% too narrow, by our tests.", "With spin–orbit coupling a gap in r²SCAN is usually too narrow, so it needn't be nearer the real one than the gap without."], "structure": {"cell": {"a": 3.879, "c": 9.26}, "sites": [["Y", "1a", 0, 0, 0], ["Bi", "2h", 0.5, 0.5, 0.2679], ["O", "4i", 0, 0.5, 0.1488], ["Br", "1b", 0, 0, 0.5]], "relaxed_in": "r²SCAN", "starting_structure": "a measured one from the Crystallography Open Database"}, "values": {"bulk_modulus_GPa": 74.5, "shear_modulus_GPa": 41.7, "young_modulus_GPa": 106, "poisson_ratio": 0.26, "elastically_stable": true, "elastic_constants_GPa": {"C11": 173, "C12": 92.0, "C13": 32.4, "C33": 83.9, "C44": 26.7, "C66": 88.3}, "density_g_per_cm3": 7.76, "hydrostatic_bulk_modulus_GPa": 66.4, "bulk_modulus_bounds_GPa": [66.4, 82.7], "shear_modulus_bounds_GPa": [36.9, 46.6], "universal_anisotropy_index": 1.6, "bulk_over_shear_modulus": 1.79, "young_moduli_along_x_y_z_GPa": [121, 121, 76.0], "linear_compressibilities_along_x_y_z_per_TPa": [2.56, 2.56, 9.95], "longitudinal_sound_speed_km_per_s": 4.1, "transverse_sound_speed_km_per_s": 2.32, "mean_sound_speed_km_per_s": 2.58, "debye_temperature_K": 296, "minimum_lattice_thermal_conductivity_W_per_m_K": 0.72}, "ground_state": {"method": "r²SCAN", "program": "dft", "energy_above_hull_meV_per_atom": 0, "magnetic_order": "none"}, "run_times": {"this_property": ["r²SCAN relaxation in a fixed cell for the elastic constants (8 atoms, 128 k-points, 5 steps): 12 s on 16 vCPUs (AMD EPYC).", "r²SCAN relaxation in a fixed cell for the elastic constants, 4 runs (8 atoms, 128 k-points): from 8 s (1 step) to 27 s (5 steps) on 4 vCPUs (AMD EPYC), summing to 73 s.", "Together these used 8.1 vCPU-minutes."]}}